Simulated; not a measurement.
{"formula": "RbNp(SO4)2", "space_group": "P2_1/c", "property": "effective masses", "method": {"name": "r²SCAN without spin–orbit coupling or phonons, as the bare bands' conductivity masses, averaged over each edge's carriers at 300 K", "program": "The DFT code and BoltzTraP2 26.3.1"}, "notes": ["A carrier's mass is the harmonic mean over directions.", "The distance to the next band is the least at one k-point, among the states within 0.1 eV of the edge.", "A density-of-states mass is that of one band with both spins which would hold as many carriers.", "The moments are held in their order, which a real crystal may have lost at 300 K. Another order, even of nearly the same energy, can halve or double a heavy mass.", "Values are capped at 50 mₑ. A heavier mass is only rough, and the interpolation's noise can make it far too light.", "In reality an actinide's 5f bands are much changed by spin–orbit coupling and by correlation, which are left out, so the figures for any edge that is made of them are only a rough guide.", "Coordinates of k are in the reciprocal axes of the conventional cell.", "The remaining notes are on the crystal's structure and ground state.", "A partly filled 5f shell has several states in r²SCAN, and a calculation can end in one that is up to 0.1 eV per atom above the lowest, with another gap and another ranking of the magnetic orders.", "The ground state's moments on neptunium are the spins alone, without the orbital moments that spin–orbit coupling brings. The real moments on neptunium, and their order, may be quite different, or they may vanish.", "r²SCAN puts the filled 5f levels of neptunium too high and the empty ones too low, so the real gap may be much wider than r²SCAN's, as it was by 1.5 to 2 eV in our tests of three dioxides.", "With spin–orbit coupling a gap in r²SCAN is usually too narrow, so it needn't be nearer the real one than the gap without.", "r²SCAN can choose the wrong magnetic order, or give one to a crystal that really has none."], "caution": "Some of these results are doubtful; see the notes after them.", "values": {"electron_mass_mₑ": "over 50", "electron_masses_by_direction_mₑ": {"at 25° from the normal to the bc plane": "over 50", "along b": "over 50", "along [10−1]": "over 50"}, "electron_density_of_states_mass_mₑ": 16, "effective_density_of_conduction_states_at_300_K_per_cm3": 1.6e+21, "conduction_bottom_at": "zone-boundary point k = (0.5, 0, 0)", "distance_to_the_next_conduction_band_of_its_spin_eV": 0.0, "distance_to_the_conduction_bottom_of_the_other_spin_eV": 0.82, "hole_mass_mₑ": "over 50", "hole_masses_by_direction_mₑ": {"at 25° from the normal to the bc plane": "over 50", "along b": "over 50", "along [10−1]": "over 50"}, "hole_density_of_states_mass_mₑ": 27, "effective_density_of_valence_states_at_300_K_per_cm3": 3.5e+21, "valence_top_at": "near k = (0.45, 0.3, 0.09)", "distance_to_the_next_valence_band_of_its_spin_eV": 0.0, "distance_to_the_valence_top_of_the_other_spin_eV": 2.98}, "structure": {"cell": {"a": 9.223, "b": 5.392, "c": 15.275, "beta": 114.23}, "sites": [["Rb", "4e", 0.235, 0.2357, 0.3785], ["Np", "4e", 0.2704, 0.6868, 0.1347], ["S", "4e", 0.0336, 0.2401, 0.1011], ["S", "4e", 0.4939, 0.2264, 0.1423], ["O", "4e", 0.0683, 0.0605, 0.674], ["O", "4e", 0.0881, 0.502, 0.6492], ["O", "4e", 0.1227, 0.1945, 0.5424], ["O", "4e", 0.1387, 0.7244, 0.4595], ["O", "4e", 0.3307, 0.71, 0.3092], ["O", "4e", 0.4275, 0.5018, 0.5876], ["O", "4e", 0.433, 0.2376, 0.7189], ["O", "4e", 0.4465, 0.0538, 0.5789]], "relaxed_in": "r²SCAN", "starting_structure": "a measured one from the Crystallography Open Database"}, "ground_state": {"method": "r²SCAN", "program": "dft", "energy_above_hull_meV_per_atom": 0, "magnetic_order": "ferromagnetic", "kind_of_order_is_decided_in_this_method": false}, "notes_on_the_results": {"notes": ["Electrons, whose edge lies at the zone-boundary point k = (0.5, 0, 0): 65 mₑ at 25° from the normal to the bc plane, 67 along b and 2300 along [10−1], with a harmonic mean of 98. Their density-of-states mass, that of one band with both spins which would hold as many carriers as all their valleys do, is 16.1 mₑ. At the edge's own wavevector, the next band of its spin lies 0.02 eV higher. Among the states within 0.1 eV of the edge, that vertical distance falls to zero. The other spin's edge lies about 0.82 eV higher.", "The valence band comes within 0.02 eV of its top at the zone-boundary point k = (0.5, 0, 0) too.", "Holes, whose edge lies at a point near k = (0.45, 0.3, 0.09): 170 mₑ at 25° from the normal to the bc plane, 190 along b and 9100 along [10−1], with a harmonic mean of 270. Their band comes within 0.02 eV of that edge at the zone-boundary point k = (0.5, 0, 0), where the gap counts as direct. Their density-of-states mass, that of one band with both spins which would hold as many carriers as all their valleys do, is 27.1 mₑ. At the edge's own wavevector, the next band of its spin lies 0.02 eV lower. Among the states within 0.1 eV of the edge, that vertical distance falls to zero. The other spin's edge lies about 2.98 eV lower.", "The gap of these bands, 2.06 eV, is well under HSE06's, 4.08, so their edges may be other states than the real ones, or have other shapes.", "The interpolation failed our checks on a uniform k-mesh of 80 points, so these masses are from one of 594, with any finer points near the band edges.", "The remaining notes are on the crystal's structure and ground state.", "The magnetic order is undecided, since the lowest states are too close to rank with confidence.", "The ground state's band edges weren't searched for again with spin–orbit coupling, so its gap with that may be too wide."], "on_the_method": {"known_error": "We have no test on magnets or on bands as narrow as its electrons' and holes', whose masses depend strongly on the functional, and whose real carriers often hop as small polarons."}}, "run_times": {"this_property": ["r²SCAN single point with band energies, 16 runs (48 atoms, 60 k-points, spin-polarised): from 2.2 min (bands at 1 k-point) to 12 min (bands at 320 k-points) on 16 vCPUs, summing to 1.8 h.", "BoltzTraP2, band interpolation and Boltzmann transport, 3 runs (48 atoms, 28 bands): from 4 s (28 irreducible k-points) to 6 s (748 irreducible k-points) on 4 vCPUs (Intel Xeon), summing to 15 s.", "Together these used 29 vCPU-hours."]}}